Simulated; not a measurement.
{"formula": "C14H8Cl2N2O2", "space_group": "P2_1/c", "property": "electric field gradients and quadrupole couplings", "method": {"name": "r²SCAN+rVV10", "program": "dft", "known_error": "In our tests on 74 crystals, 83 quadrupole couplings of various elements lay typically 10% from the measured ones, and within 25% four times in five, though small ones can be far off."}, "notes": ["The gradients are for atoms at rest. Vzz is the tensor's principal value of largest size. A coupling is the size of eQVzz/h, for the isotope's tabulated quadrupole moment Q (Stone, IAEA, INDC(NDS)-0833, 2021). A site's number counts its element's sites in the structure's order.", "Our tests had no ²H, and no ¹⁴N in a molecule. Where water or a CH₃, NH₃ or NH₄ group turns, a measured coupling is an average, and can be far smaller.", "The remaining notes are on the crystal's structure and ground state.", "In a crystal of molecules, the gap in r²SCAN+rVV10 was typically 35 to 45% narrower than by G₀W₀ in our tests."], "structure": {"cell": {"a": 12.559, "b": 3.728, "c": 16.361, "beta": 125.99}, "sites": [["C", "4e", 0.1244, 0.1847, 0.4595], ["C", "4e", 0.1261, 0.1061, 0.3777], ["C", "4e", 0.2229, 0.0744, 0.1285], ["C", "4e", 0.2337, 0.1494, 0.0453], ["C", "4e", 0.2367, 0.1867, 0.381], ["C", "4e", 0.3442, 0.065, 0.049], ["C", "4e", 0.3458, 0.1504, 0.9666], ["H", "4e", 0.0391, 0.1198, 0.4576], ["H", "4e", 0.0416, -0.0228, 0.3118], ["H", "4e", 0.2405, 0.1257, 0.318], ["H", "4e", 0.4283, 0.568, 0.6138], ["O", "4e", 0.1319, 0.1481, 0.1305], ["N", "4e", 0.4532, 0.0827, 0.9625], ["Cl", "4e", 0.3619, 0.6518, 0.7357]], "relaxed_in": "r²SCAN+rVV10", "starting_structure": "a measured one from the Crystallography Open Database"}, "values": {"sites": {"C1": {"Vzz_1e21_V_per_m2": 3.72, "asymmetry": 0.21}, "C2": {"Vzz_1e21_V_per_m2": 3.01, "asymmetry": 0.05}, "C3": {"Vzz_1e21_V_per_m2": -4.04, "asymmetry": 0.57}, "C4": {"Vzz_1e21_V_per_m2": -1.94, "asymmetry": 0.76}, "C5": {"Vzz_1e21_V_per_m2": 3.98, "asymmetry": 0.1}, "C6": {"Vzz_1e21_V_per_m2": 3.62, "asymmetry": 0.2}, "C7": {"Vzz_1e21_V_per_m2": -2.4, "asymmetry": 0.66}, "H1": {"Vzz_1e21_V_per_m2": 2.88, "asymmetry": 0.04, "isotope": "2H", "quadrupole_coupling_size_MHz": 0.199, "highest_NQR_line_MHz": 0.151}, "H2": {"Vzz_1e21_V_per_m2": 2.88, "asymmetry": 0.05, "isotope": "2H", "quadrupole_coupling_size_MHz": 0.199, "highest_NQR_line_MHz": 0.152}, "H3": {"Vzz_1e21_V_per_m2": 2.8, "asymmetry": 0.04, "isotope": "2H", "quadrupole_coupling_size_MHz": 0.194, "highest_NQR_line_MHz": 0.147}, "H4": {"Vzz_1e21_V_per_m2": 2.83, "asymmetry": 0.02, "isotope": "2H", "quadrupole_coupling_size_MHz": 0.195, "highest_NQR_line_MHz": 0.148}, "O": {"Vzz_1e21_V_per_m2": -14.0, "asymmetry": 0.23, "isotope": "17O", "quadrupole_coupling_size_MHz": 8.67, "highest_NQR_line_MHz": 2.58}, "N": {"Vzz_1e21_V_per_m2": -10.9, "asymmetry": 0.36, "isotope": "14N", "quadrupole_coupling_size_MHz": 5.4, "highest_NQR_line_MHz": 4.53}, "Cl": {"Vzz_1e21_V_per_m2": 29.8, "asymmetry": 0.32, "Vzz_axis": "towards a neighbouring C", "isotope": "35Cl", "quadrupole_coupling_size_MHz": 58.8, "highest_NQR_line_MHz": 29.9}}}, "ground_state": {"method": "r²SCAN+rVV10", "program": "dft", "energy_above_hull_meV_per_atom": 362, "magnetic_order": "none"}, "notes_on_the_results": {"notes": ["By Löwdin's projections, Cl's p orbital along the axis of Vzz holds 1.35 electrons, and the two across it 1.91 each on average. These counts move charge from anions to cations, so they compare only between sites with like neighbours, and to about 0.03 electron. In our tests such counts followed large changes of a gradient, but not always those of about 10%.", "The remaining notes are on the crystal's structure and ground state.", "Its volume ends 8% smaller than in the measured structure from which it began. The calculation leaves out thermal and zero-point expansion."]}, "run_times": {"this_property": ["r²SCAN+rVV10 single point with electric field gradients (56 atoms, 60 k-points): 15 s on 16 vCPUs (AMD EPYC).", "r²SCAN+rVV10 single point (56 atoms, 60 k-points): 28 s on 16 vCPUs (AMD EPYC).", "Together these used 11 vCPU-minutes."]}}